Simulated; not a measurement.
{"title": "The resistivity that dilute S adds to Mo", "method": "Plane-wave PAW DFT in our DFT code, at 570 eV with a Fermi–Dirac smearing of 0.1 eV. In a small cell of 64 sites, r²SCAN relaxed each defect from one or more shaken starts with no symmetry, and the lowest end was searched for lower electronic and magnetic states in each functional but LAK, which is run without spin, and only where r²SCAN finds no moment. A moment that gains under 0.01 eV is dropped. That form, and up to two within 0.2 eV of it, were then relaxed with their symmetry held in a large cell of 216 sites at the crystal's own lattice, which chose between them. The resistivity is that of a lone defect in the infinite metal, to all orders in the large cell's self-consistent potential (on 3×3×3 k-points), and is averaged over its equivalent sites and orientations. One at.% is one defect for each 100 of the crystal's atoms. PBEsol, RPBE and LAK take the same structure, scaled to their own volume of the crystal. It's the cold, dilute limit, with no phonons, clusters or Kondo effect, and with no spin–orbit coupling unless that is named.", "our tests": "In our r²SCAN tests on about ten symmetric defects in six good metals, a denser mesh or a smearing of 0.04 eV changed the resistivity by at most 2%, and a cell of half the size by at most 4% (or 5% for one very weak scatterer). On 28 impurities' places, about twice as many fresh starts of the same kinds found nothing lower by more than about 0.01 eV, but other kinds of start often did. The functionals' spread is no bound on the error. Every guest between the sites also had a separate search, which began with it in a host atom's place. That found a lower form for about one in twelve, all in compounds, and their records give that form or tell of it. About half of all the guests between the sites also had a wider search in VASP, which led to a form lower than ours for about 4% of them, so some of the rest probably have one too. Where H, B, C, N, O, F, P, S, Cl or Ar stands for a host atom, it was also searched from farther off that site. That found a lower form or pair at about one site in five, as their records say. Other guests had that search only in a few roomy hosts. About 600 of the searched sites also had a wider search in VASP, which led to a still lower form or pair at about 4% of them, so some of the rest probably have one too.", "lab check": "This method passed its lab check on elemental metals. The main method differed from the measured residual resistivities of 67 solutes and vacancies, in 12 elemental metals, by 30% on average, where our limit for passing is 35%. The 6 vacancies were off by a factor of 1.6 on average (5 too high), and the 12 solutes in cobalt by a factor of 1.6 on average (11 too low). The worst was a magnetic solute, too low by a factor of 4.9 in r²SCAN, but within a quarter in three other functionals. The main method differed from 6 less certain values, among them Ru's only two, by a factor of 2.3 on average. We found no measurement for Rh, Ir or a compound.", "host": {"formula": "Mo", "structure": "bcc", "space group": "Im-3m (229)", "a, b and c in r²SCAN, Å": [3.151, 3.151, 3.151]}, "defects": [{"defect": "S between the sites", "the added resistivity in the dilute limit, in µΩ·cm per at.%, as a mean over directions": {"r²SCAN": 11.4, "PBEsol": 10.6, "RPBE": 11.2, "LAK": 13.0}, "the methods' range, as % of their mean": 21, "that resistivity from the small cell, in r²SCAN": {"relaxed": 11.6}, "the relaxed defect, in r²SCAN": {"nearest atoms' distances from it, Å (and those of their sites in the perfect crystal)": ["2 Mo at 2.14 (1.58)", "4 Mo at 2.30 (2.23)"], "largest move of a host atom, Å": 0.57, "swelling of the crystal at a fixed number of sites, Å³, from the stress": 19.6, "Bader charge, e": -1.26}, "search": {"starts": 3, "of which ended in this form": 2, "next lowest ends, in r²SCAN": [{"eV higher, in the small cell": 0.34, "nearest atoms": {"Mo": 4}, "shortest distance, Å": 2.17}]}, "doubts": ["Some of these results are doubtful; see the notes after them."], "notes_on_the_results": {"doubts": ["Its r²SCAN energy of formation is about 0.3 eV lower than in the small cell, and so may not have converged."]}}, {"defect": "S on the Mo site", "the added resistivity in the dilute limit, in µΩ·cm per at.%, as a mean over directions": {"r²SCAN": 8.87, "PBEsol": 7.95, "RPBE": 8.6, "LAK": 10.3}, "the methods' range, as % of their mean": 26, "that resistivity from the small cell, in r²SCAN": {"relaxed": 8.87, "with the host's atoms left on their sites": 8.55}, "the relaxed defect, in r²SCAN": {"nearest atoms' distances from it, Å (and those of their sites in the perfect crystal)": ["4 Mo at 2.58 (2.61)", "4 Mo at 2.86 (2.86)", "1 Mo at 2.97 (2.93)", "4 Mo at 3.19 (3.16)"], "largest move of a host atom, Å": 0.05, "distance from the site's middle, Å": 0.22, "swelling of the crystal at a fixed number of sites, Å³, from the stress": -2.9, "Bader charge, e": -1.05}, "search": {"starts": 2, "of which ended in this form": 2}}], "where it sits": {"about": "Each place's energy over the lowest one's, in eV, with any host atom that it replaces returned to the crystal. Vibrations are left out, and this doesn't say how much dissolves.", "between the sites": {"r²SCAN": 2.46, "PBEsol": 2.77, "RPBE": 2.4}, "on the Mo site": {"r²SCAN": 0.0, "PBEsol": 0.0, "RPBE": 0.0}}, "series": ["The resistivity of S between the sites in conductors for wiring", "The resistivity of foreign atoms between the sites of Mo", "The resistivity of S in place of an atom in conductors for wiring", "The resistivity of foreign atoms on the Mo site of Mo"], "structures, in r²SCAN": {"crystal": {"primitive vectors, Å": [[-1.5755, 1.5755, 1.5755], [1.5755, -1.5755, 1.5755], [1.5755, 1.5755, -1.5755]], "atoms, Å": ["Mo 0 0 0"], "supercell, in primitive vectors": [[6, 0, 0], [0, 6, 0], [0, 0, 6]]}, "S between the sites": {"place in the crystal, Å": [1.576, 0.0, 0.0], "nearest atoms, from there": ["S 0 0 0", "Mo -2.142 0 0", "Mo 2.142 0 0", "Mo 0 1.627 -1.627", "Mo 0 -1.627 1.627", "Mo 0 1.627 1.627", "Mo 0 -1.627 -1.627", "Mo -1.616 3.17 0", "Mo -1.616 0 3.17", "Mo 1.616 3.17 0", "Mo 1.616 0 3.17", "Mo 1.616 0 -3.17", "Mo -1.616 -3.17 0", "Mo 1.616 -3.17 0", "Mo -1.616 0 -3.17", "Mo -3.227 -1.633 1.633", "Mo 3.227 1.633 -1.633", "Mo 3.227 -1.633 1.633", "Mo -3.227 1.633 -1.633", "Mo -3.227 1.633 1.633", "Mo 3.227 1.633 1.633", "Mo 3.227 -1.633 -1.633", "Mo -3.227 -1.633 -1.633"]}, "S on the Mo site": {"place in the crystal, Å": [0.0, 0.0, 0.0], "nearest atoms, from there": ["S 0 0.223 0", "Mo 1.56 1.562 -1.56", "Mo -1.56 1.562 -1.56", "Mo -1.56 1.562 1.56", "Mo 1.56 1.562 1.56", "Mo -1.574 -1.568 1.574", "Mo 1.574 -1.568 1.574", "Mo 1.574 -1.568 -1.574", "Mo -1.574 -1.568 -1.574", "Mo 0 -3.159 0", "Mo 3.182 -0.015 0", "Mo -3.182 -0.015 0", "Mo 0 -0.015 3.182", "Mo 0 -0.015 -3.182", "Mo 0 3.197 0", "Mo -3.146 0.001 3.146", "Mo 3.146 0.001 3.146", "Mo 3.146 0.001 -3.146", "Mo -3.146 0.001 -3.146", "Mo 0 -3.148 3.145", "Mo 0 3.145 -3.148", "Mo 3.148 3.145 0", "Mo -3.148 3.145 0", "Mo 0 3.145 3.148", "Mo 0 -3.148 -3.145", "Mo 3.145 -3.148 0", "Mo -3.145 -3.148 0"]}}, "run_times": ["r²SCAN relaxation of the perfect crystal in our DFT code (1 atoms): 5 s on 8 vCPUs (AMD EPYC).", "r²SCAN relaxations from several starts, without symmetry, in our DFT code, 2 runs (64 to 65 atoms): 1,182 to 1,816 s each on 16 vCPUs (AMD EPYC).", "r²SCAN search for lower electronic states in our DFT code, 2 runs (64 to 65 atoms): 745 to 1,706 s each on 16 vCPUs (AMD EPYC).", "PBEsol stresses of the perfect crystal, for its volume, in our DFT code (1 atoms): 10 s on 8 vCPUs (AMD EPYC).", "PBEsol search for lower electronic states in our DFT code, 2 runs (64 to 65 atoms): 366 to 627 s each on 16 vCPUs (AMD EPYC).", "RPBE stresses of the perfect crystal, for its volume, in our DFT code (1 atoms): 6 s on 8 vCPUs (AMD EPYC).", "RPBE search for lower electronic states in our DFT code, 2 runs (64 to 65 atoms): 318 to 676 s each on 16 vCPUs (AMD EPYC).", "r²SCAN relaxation in our DFT code, 2 runs (216 to 217 atoms): 240 to 809 s each on 16 vCPUs (AMD EPYC).", "r²SCAN residual resistivity in our DFT code, 5 runs (64 to 217 atoms): 85 to 660 s each on 16 vCPUs (AMD EPYC).", "PBEsol residual resistivity in our DFT code, 2 runs (216 to 217 atoms): 405 to 523 s each on 16 vCPUs (AMD EPYC).", "RPBE residual resistivity in our DFT code, 2 runs (216 to 217 atoms): 589 to 667 s each on 16 vCPUs (AMD EPYC).", "LAK stresses of the perfect crystal, for its volume, in our DFT code (1 atoms): 7 s on 8 vCPUs (AMD EPYC).", "LAK residual resistivity in our DFT code, 2 runs (216 to 217 atoms): 594 to 641 s each on 16 vCPUs (AMD EPYC).", "r²SCAN single point on the perfect supercell in our DFT code, 2 runs (64 to 216 atoms): 11 to 47 s each on 16 vCPUs (AMD EPYC).", "PBEsol single point on the perfect supercell in our DFT code (216 atoms): 40 s on 16 vCPUs (AMD EPYC).", "RPBE single point on the perfect supercell in our DFT code (216 atoms): 51 s on 16 vCPUs (AMD EPYC).", "r²SCAN stresses of the perfect crystal, for its volume, in our DFT code (1 atoms): 6 s on 8 vCPUs (AMD EPYC)."]}